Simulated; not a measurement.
{"property": "XPS core-level shifts at a defect", "host": "monoclinic HfO₂", "formula": "HfO2", "space_group": "P2_1/c", "defect": "C on a site of O next to N on a site of O", "symbol": "C_O–N_O(+3)", "charge": 3, "series": ["Core-level shifts of C in monoclinic HfO₂", "Core-level shifts of N in monoclinic HfO₂", "Core-level shifts of the host's atoms around a guest on a site of O next to N on a site of O in monoclinic HfO₂"], "method": "Every value is calculated by DFT, and not measured, in the plane-wave PAW program VASP 6.6.1. The cell has 144 sites, on a lattice from r²SCAN in our DFT code, with one mean-value k-point, a cutoff of 410 eV and the PAW files C, Hf_sv_GW, N and O. The start is the lowest state of this charge in an earlier search of many sites, shapes and spins, in r²SCAN and HSE06. Its relaxation is in the meta-GGA r²SCAN, as a closed shell. That state's bonds, charges and core levels are used to choose at most three atoms, within 5.5 Å of the defect. On that structure, r²SCAN, the screened hybrid HSE06 and the GGA PBEsol give each one's binding energy as the difference of two total energies (ΔSCF), without and with a whole core hole. Its electron leaves the cell, the valence electrons relax, and the atoms and the other core electrons are held. The hole has no spin, and there is no spin–orbit coupling. Such an energy holds a constant of the PAW file, so only its shift is given, from a reference in the same supercell. Our own code aligns each cell with the perfect one by its far atoms' core levels, and takes out the potential of a charged defect's images, as Kumagai and Oba's point charges (Phys. Rev. B 89, 195205) in the crystal's calculated static permittivity. Bader charges are from critic2, with the smooth valence density summed in the whole density's basins, so they can differ from all-electron ones. The warm-ups start from neutral atoms' density, which in a charged cell draws a harmless warning from VASP's mixer (BRMIX).", "definitions": "A positive shift is to a higher binding energy. It's that between two peaks of one sample, with one Fermi level, in the limit of few defects. A defect that moves the Fermi level also moves all the peaks together, which isn't counted. A charged defect's own potential is counted, with no screening by free carriers or by a nearby defect of the other sign. The initial-state part is from the Kohn–Sham core level in the ground state, and the screening part is the rest, which is negative where the electrons screen the hole better than at the reference. The final state is the one that an SCF with a closed shell reached, and there are no satellites, widths or intensities. Few atoms lie beside a dilute defect, so a shift doesn't show that its peak could be seen. A small v is a vacancy.", "lab_check": "This method missed its lab check, whose mark was a mean miss of 25%. On 36 shifts of a host's atom with one or two known bonds changed, r²SCAN's mean miss was 0.63 eV, or 56% of the measured shifts' mean size (59% in HSE06 and 52% in PBEsol). Of the 34 that were measured at 0.3 eV or more, it gave 33 the right sign and 1 almost no shift, but it gave the smaller shift of Si–H in silicon the wrong sign. All are lines of O, C, Si, Ge or As, so no metal's line was checked, and none was measured at a lone defect in a bulk crystal. They are of the same bond at a surface, at an interface or in a film, where its strain, screening and charge differ. Our shift was too large in 13 of the 14 where our defect was charged (mostly O–H), and too small in 15 of the 22 where it was neutral. On 6 shifts between two forms of a guest, mostly in heavily doped or implanted samples, r²SCAN's mean miss was 2.55 eV (89%), with every sign right. Most of that miss is from two shifts in SiO₂ between forms of opposite charge, which it made about 2.5 times too large.", "known_error": "In our tests in r²SCAN, a cell about twice as large moved 35 shifts at 16 charged defects by a mean 0.02 eV (1.5% of their mean size) and at most 0.08, and 12 shifts at 6 neutral ones by a mean 0.04 eV (6%) and at most 0.15, at a deep defect in silicon. A cutoff of 600 eV with harder PAW files for the light elements moved 20 shifts by a mean 0.01 eV (0.7%). Like atoms' core levels in the perfect cells differ by up to 0.04 eV, and mostly by under 0.01, so a shift of under 0.1 eV means little. Searching 61 defects again, with three times the random moves, found a lower state at 7 of their 183 stable charges (4%).", "notes": ["In our tests on a few gas molecules, this PAW file for Hf, with its frozen core, made Hf 4f shifts from the HfO₂ molecule's line about 0.3 eV (19%) larger than all-electron ΔSCF's in PySCF."], "lines": [{"line": "C 1s", "atom": "C1", "which": "the defect's own C", "neighbours_in_r²SCAN": "1 N at 1.18 Å and 2 Hf at 2.41 to 2.47 Å", "Bader_charge_in_r²SCAN_e": 0.71, "against": "the line of C_i(+4) in the same crystal", "shift_eV": {"r²SCAN": -4.9, "HSE06": -4.58, "PBEsol": -4.75}, "agreement_between_methods": "The three methods agree on the sign. They span 0.32 eV, or 7% of their mean size.", "parts_in_r²SCAN_eV": {"initial_state": -4.39, "screening": -0.51}, "alignment_and_images_included_in_r²SCAN_eV": -0.2, "reference_sites_in_r²SCAN": [{"neighbours": "4 O at 1.39 to 1.43 Å and 4 Hf at 2.61 to 2.81 Å", "Bader_charge_e": 2.1}]}, {"line": "N 1s", "atom": "N2", "which": "the defect's own N", "neighbours_in_r²SCAN": "1 C at 1.18 Å and 3 Hf at 2.33 to 2.77 Å", "Bader_charge_in_r²SCAN_e": -1.54, "against": "the line of N_O(-1) in the same crystal", "shift_eV": {"r²SCAN": 4.93, "HSE06": 5.13, "PBEsol": 4.54}, "agreement_between_methods": "The three methods agree on the sign. They span 0.59 eV, or 12% of their mean size.", "parts_in_r²SCAN_eV": {"initial_state": 4.3, "screening": 0.63}, "alignment_and_images_included_in_r²SCAN_eV": 0.75, "reference_sites_in_r²SCAN": [{"neighbours": "4 Hf at 2.10 to 2.17 Å and 4 O at 2.57 to 2.70 Å", "Bader_charge_e": -1.7}]}, {"line": "Hf 4f", "atom": "Hf6", "which": "the Hf whose bonds the defect changes most, or one of several such, which is on or near a site of its own, 2.3 Å from the nearest part of the defect", "neighbours_in_r²SCAN": "5 O at 2.00 to 2.11 Å, 1 N at 2.33 Å and 1 C at 2.47 Å", "Bader_charge_in_r²SCAN_e": 2.57, "against": "the line of Hf in the perfect crystal", "shift_eV": {"r²SCAN": 0.96, "HSE06": 1.02, "PBEsol": 0.91}, "agreement_between_methods": "The three methods agree on the sign. They span 0.11 eV, or 11% of their mean size.", "parts_in_r²SCAN_eV": {"initial_state": 0.99, "screening": -0.03}, "alignment_and_images_included_in_r²SCAN_eV": 0.57, "reference_sites_in_r²SCAN": [{"neighbours": "7 O at 2.04 to 2.25 Å", "Bader_charge_e": 2.65}]}], "structure_in_r²SCAN": {"shape": "One C lies between the sites, with 1 N at 1.18 Å, 6 O at 2.41 to 3.04 Å and 4 Hf at 2.41 to 3.02 Å. One N lies 0.87 Å from a 3-fold site of O, with 1 C at 1.18 Å, 3 Hf at 2.33 to 2.77 Å and 7 O at 2.55 to 2.98 Å. A 3-fold site of O is empty, 1.14 Å from the C and 2.19 Å from the N. Those two atoms are 1.18 Å apart. The empty site of O is of kind 2 of 2, which has 3 Hf at 2.04 to 2.14 Å in the perfect crystal. The site of O that holds N is of kind 2 of 2, which has 3 Hf at 2.04 to 2.14 Å in the perfect crystal.", "largest_force_eV_per_Å": 0.02, "triplet_above_the_closed_shell_at_this_structure_and_k_point_eV": 3.37, "nearest_and_most_shifted_atoms": {"columns": "atom, x, y and z (Å from the defect's middle), Bader charge (e), and initial-state shift (eV; C 1s, Hf 4f, N 1s and O 1s) from its own site in the perfect crystal, or for one of the defect's own atoms from its reference", "rows": ["C1 0.237 0.083 -0.072 +0.71 -4.39", "N2 0.212 -1.073 0.185 -1.54 +4.30", "Hf3 1.444 2.158 0.182 +2.59 +0.64", "Hf4 -1.212 1.714 -2.125 +2.63 +0.80", "O5 -2.558 0.562 -0.940 -1.36 +1.16", "Hf6 -2.001 -0.603 0.722 +2.57 +0.99", "O7 2.397 0.542 -1.042 -1.33 +0.60", "Hf8 1.345 -3.211 0.056 +2.64 +0.79", "O9 1.948 0.653 1.613 -1.34 +0.70", "O10 0.514 2.673 -1.643 -1.30 +0.79", "O11 0.602 -2.570 -1.848 -1.28 +0.43", "O12 -0.885 0.135 2.319 -1.31 +1.12", "O13 -0.016 0.142 -2.685 -1.29 +0.62", "O14 2.189 -2.046 1.733 -1.35 +0.90", "O15 0.068 3.448 0.898 -1.29 +0.68", "Hf16 0.884 -0.863 2.868 +2.64 +0.92", "O17 -3.314 0.625 1.622 -1.32 +0.90", "O18 -2.751 -2.081 1.843 -1.32 +1.06"]}, "references": {"C_i(+4)": "One C lies between the sites, with 4 O at 1.39 to 1.43 Å and 4 Hf at 2.61 to 2.81 Å. Of the host's other atoms, these have drawn apart: Hf–O from 2.14 to 2.90 Å, O–Hf from 2.16 to 2.97 Å and Hf–O from 2.14 to 2.81 Å.", "N_O(-1)": "One N lies on a 4-fold site of O, with 4 Hf at 2.10 to 2.17 Å and 4 O at 2.57 to 2.70 Å. The site of O that holds N is of kind 1 of 2, which has 4 Hf at 2.14 to 2.25 Å in the perfect crystal."}, "primitive_cell_Å": ["5.1136 0.0000 -0.0068", "0.0000 5.1816 0.0000", "-0.8647 0.0000 5.2237"], "supercell_matrix": [[-1, 2, -1], [1, 2, 1], [2, -1, -1]], "nearest_image_Å": 12.4}, "run_times": ["r²SCAN relaxation in VASP, with core levels and a triplet's single point, 3 runs (144 to 145 atoms): 472 to 1,533 s each on 16 vCPUs (AMD EPYC).", "r²SCAN relaxation of the perfect cell in VASP, with core levels and Bader charges (144 atoms): 341 s on 16 vCPUs (AMD EPYC).", "r²SCAN single point in VASP, and its Bader charges in critic2, 4 runs (144 to 145 atoms): 246 to 274 s each on 16 vCPUs (AMD EPYC, Intel Xeon).", "r²SCAN single points without a core hole and with each, in VASP, from a semilocal warm-up, 5 runs (144 to 145 atoms): 404 to 1,763 s each on 16 vCPUs (AMD EPYC).", "HSE06 single point without a core hole, in VASP, from a semilocal warm-up, 4 runs (144 to 145 atoms): 1,096 to 2,085 s each on 16 vCPUs (AMD EPYC, Intel Xeon).", "HSE06 single point with a core hole, in VASP, from a semilocal warm-up, 8 runs (144 to 145 atoms): 1,044 to 2,139 s each on 16 vCPUs (AMD EPYC, Intel Xeon).", "PBEsol single points without a core hole and with each, in VASP, from a semilocal warm-up, 5 runs (144 to 145 atoms): 272 to 549 s each on 16 vCPUs (AMD EPYC).", "PBEsol single point without a core hole, in VASP, from a semilocal warm-up (144 atoms): 222 s on 16 vCPUs (AMD EPYC)."]}